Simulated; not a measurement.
{"formula": "Mg5PdAl", "space_group": "P4/mmm", "property": "optical response and colour of a metal", "method": {"name": "r²SCAN", "program": "dft", "known_error": "In our tests on 21 metals, its reflectance near 633 nm missed the measured one by 4 percentage points in the median, but by 19 to 28 in copper, TiN and AuAl₂, and in an earlier test by 38 in VN."}, "notes": ["The spectrum is that of independent particles, without local fields or spin–orbit coupling. The free electrons' damping isn't calculated, but taken as 0.1 eV. The transitions between bands are smeared by 0.1 eV, and their lifetimes, which would smooth peaks and dips, are left out.", "A reflectance is a flat surface's at normal incidence, and the colour is that of its mirror reflection in daylight. They and ε are means over polarisations. The film is free-standing and has that mean ε, and the sunlight is AM1.5G. The sphere is far smaller than the wavelength, and a value for a range is a mean over photon energy.", "The lowest plasmon is taken as the first energy at which ε₁ rises through zero with an ε₂ under 2, or under 5 if that zero is sharp. The strongest peak of energy loss can lie far higher. Over 8 eV ε₁ often grazes zero, so the plasmon can be many eV wide, and another zero could have counted. Its energy hasn't been tested against measurement."], "structure": {"cell": {"a": 4.501, "c": 7.035}, "sites": [["Mg", "1a", 0, 0, 0], ["Mg", "4i", 0, 0.5, 0.2889], ["Pd", "1b", 0, 0, 0.5], ["Al", "1c", 0.5, 0.5, 0]], "relaxed_in": "r²SCAN", "starting_structure": "a calculated one from the Alexandria database"}, "values": {"unscreened_plasma_energy_of_free_electrons_eV": 6.13, "least_unscreened_plasma_energy_over_polarisations_eV": 5.72, "polarisation_of_plasmon_and_onset": "none, as they are those of the mean ε", "lowest_plasmon_eV": 11.77, "interband_onset_eV": null, "reflectance_percent": {"450 nm": 79, "550 nm": 75, "633 nm": 75, "650 nm": 75}, "permittivity_at_633_nm": {"ε1": -21, "ε2": 23}, "interband_ε2": {"0.5 eV": 63, "0.75 eV": 43, "1 eV": 29, "1.25 eV": 33, "1.5 eV": 38, "2 eV": 22, "3 eV": 6.7, "5 eV": 2.0}, "plasmonic_quality_−ε1/ε2_at_633_nm": 0.88, "colour_CIELAB": {"L*": 89, "a*": 0, "b*": -2, "C*": 2}, "sunlight_absorbed_by_an_opaque_piece_percent": 24, "daylight_through_a_10_nm_film_percent": 17, "width_of_hyperbolic_range_eV": 0.0, "absorption_of_a_small_sphere_in_water_um2_per_um3": {"400 to 700 nm": 10, "700 to 1350 nm": 3.5}, "mean_interband_ε2_from_800_to_2500_nm": 40}, "ground_state": {"method": "r²SCAN", "program": "dft", "energy_above_hull_meV_per_atom": 71, "magnetic_order": "none"}, "notes_on_the_results": {"notes": ["The free electrons' plasma energy is 6.13 eV (6.3 across c and 5.7 along c). With the transitions between bands, the lowest plasmon lies at 11.77 eV, where the mean ε₁ rises through zero and ε₂, with the free electrons' part, is 0.41.", "Up to 8 eV, the mean ε₂ of the transitions between bands has a local peak of 40 at 1.4 eV. It is already over 1 at 0.3 eV, the lowest energy that is looked at, so no onset is given. A clear window, in which it stays under 1 just above the plasmon, is looked for only where the plasmon lies under 5 eV.", "The absorption of a small sphere of it in water has no strong, clear peak between 0.5 and 5 eV, but rises to 260 μm² per μm³ by 5 eV. The sphere's plasmon needs ε₁ near −3.5 and a small ε₂."]}, "run_times": {"this_property": ["r²SCAN single point with independent-particle optics (7 atoms, 392 k-points, 196-point k-mesh for the optics, 84 bands, k·p interpolation between the k-points): 49 s on 4 vCPUs (AMD EPYC)."]}}